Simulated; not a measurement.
{"material": "monolayer SnSe₂ on Nb₂CS₂", "family": "contacts to monolayer semiconductors", "design": {"channel": "SnSe2", "contact": "Nb2CS2", "face": null}, "system": "monolayer SnSe₂ on Nb₂CS₂", "channel": "SnSe₂", "contact": "Nb₂CS₂", "contact_structure": "sulfur-ended MXene", "contact_face": "(0001)", "method": "One unstrained sheet on a slab of the contact, relaxed in r²SCAN+rVV10 by our DFT code, with 0.1 eV of Gaussian smearing, from a structure that the learned potential PET-MAD had chosen and relaxed. The free sheet's HSE06 band edges, with spin–orbit shifts from r²SCAN in VASP, are placed by the electrostatic potential at the sheet's innermost atoms. The values are the cells' weighted mean.", "check_against_measurements": {"summary": "Against published spectra of 18 monolayers on clean conductors (such as those of Bruix et al.), hole barriers were 0.20 eV off (root mean square, and 0.64 at worst), and the change from one channel to another 0.13 eV off, while three monolayer transistors' electron barriers (Xing et al. and Liu et al.) were 0.16 to 0.63 eV under the calculated ones. The change from one contact to another is much less sure: in those spectra it was 0.23 eV off, no better than predicting no change (0.20), and in devices, mostly of thicker flakes that were calculated as one sheet, it was 0.34 eV off against 0.42, a gain that rests on one laboratory's series, with only 5 of 14 large calculated changes measured at half their size or more. One more measured contact gave no result, as its relaxation didn't settle. A later comparison, with one spectrum each of MoSSe, WSSe, PtTe₂, phosphorene, arsenene and PbI₂ (such as that of Sakano et al.), was worse: their hole barriers were 0.38 eV off (0.73 for phosphorene), and a change of channel 0.41 eV, against 0.73 for predicting none. Beyond those, only the dichalcogenides of Mo and W, PtSe₂, InSe and GaSe were compared. The other properties, the metallic compounds and most of the other contacts weren't.", "properties": {"electron barrier": {"bar": "missed, with an error of 0.23 eV in a change of contact in spectra, against 0.20 for predicting no change, though it met the bar in devices and, over all the spectra, for a change of channel", "least_change_taken_as_resolved": "0.45 eV"}, "hole barrier": {"bar": "missed, with an error of 0.23 eV in a change of contact in spectra, against 0.20 for predicting no change, though it met the bar in devices and, over all the spectra, for a change of channel", "least_change_taken_as_resolved": "0.45 eV"}}, "failed": {"a barrier's change between two contacts, against spectra": "an error in a change of 0.23 eV, against a bar of 0.40 and 0.20 for predicting no change, though it beat that against devices"}}, "limits": "This is an ideal, clean and static contact to an undoped sheet, unlike a metal that is evaporated straight onto one. The free sheet's edges are moved rigidly, which leaves out the contact's screening of the gap and the mixing of their states. Barriers read from transistors can be far lower. Only pure Fe, Co and Ni have spin, and no charge density wave is looked for, though a contact's free top layer can relax into one. The sheet can shift one thin slab's work function by up to about 0.3 eV.", "definitions": "The electron barrier is the sheet's conduction edge less the Fermi level, and the hole barrier the Fermi level less its valence edge. The spacing is between the two facing planes of atoms. The work of separation parts the two without letting either relax.", "free_sheet": {"structure": "1T", "lattice_A": [3.816, 3.816], "ionisation_energy_eV": 6.482, "electron_affinity_eV": 5.047}, "values": {"electron_barrier_eV": 0.631, "hole_barrier_eV": 0.804, "work_function_of_slab_underside_eV": 5.805, "vacuum_level_change_on_adding_sheet_eV": -0.123, "rigid_work_of_separation_J_per_m2": 0.266, "spacing_between_outer_planes_A": 3.329}, "cells": [{"contact_thickness": "2 layers", "contact_strains": [0.0079, 0.0079], "area_A2": 37.84, "weight": 0.8, "values": {"electron_barrier_eV": 0.671, "hole_barrier_eV": 0.764, "work_function_of_slab_underside_eV": 5.846, "vacuum_level_change_on_adding_sheet_eV": -0.124, "rigid_work_of_separation_J_per_m2": 0.265, "spacing_between_outer_planes_A": 3.323}, "largest_force_eV_per_A": 0.005, "structure_from_learned_potential": {"cell_A": [[0.0, 6.61, 0.0], [-5.724, -3.305, 0.0], [0.0, 0.0, 35.013]], "symbols": ["Sn", "Se", "Se", "Sn", "Se", "Se", "Sn", "Se", "Se", "S", "S", "S", "S", "Nb", "Nb", "Nb", "Nb", "C", "C", "C", "C", "Nb", "Nb", "Nb", "Nb", "S", "S", "S", "S", "S", "S", "S", "S", "Nb", "Nb", "Nb", "Nb", "C", "C", "C", "C", "Nb", "Nb", "Nb", "Nb", "S", "S", "S", "S"], "positions_A": [[-5.522, 1.102, 26.429], [-5.524, 3.304, 28.013], [-3.621, 2.211, 24.858], [-1.703, 1.1, 26.432], [-1.704, 3.304, 28.007], [0.205, 2.198, 24.854], [-3.614, 4.407, 26.436], [-3.614, 6.612, 28.008], [-1.704, 5.512, 24.853], [-0.0, 3.32, 21.474], [-2.854, 1.653, 21.47], [0.001, 0.005, 21.481], [-2.87, -1.651, 21.477], [-0.958, 4.963, 19.866], [-3.818, 3.305, 19.864], [-0.95, 1.656, 19.864], [-3.818, 0.002, 19.863], [-1.908, 3.309, 18.688], [-4.772, 1.656, 18.685], [-1.908, 0.005, 18.687], [-4.77, -1.649, 18.686], [0.001, 3.308, 17.509], [-2.86, 1.655, 17.509], [0.001, 0.003, 17.508], [-2.862, -1.65, 17.509], [-0.954, 4.957, 15.9], [-3.816, 3.305, 15.9], [-0.954, 1.652, 15.9], [-3.816, 0.0, 15.9], [0.0, 3.305, 12.582], [-2.862, 1.652, 12.582], [0.0, 0.0, 12.582], [-2.862, -1.652, 12.582], [-0.954, 4.957, 10.971], [-3.816, 3.305, 10.971], [-0.954, 1.652, 10.971], [-3.816, 0.0, 10.971], [-1.908, 3.305, 9.791], [-4.77, 1.652, 9.791], [-1.908, 0.0, 9.791], [-4.77, -1.652, 9.791], [0.0, 3.305, 8.614], [-2.862, 1.652, 8.614], [0.0, 0.0, 8.614], [-2.862, -1.652, 8.614], [-0.954, 4.957, 7.0], [-3.816, 3.305, 7.0], [-0.954, 1.652, 7.0], [-3.816, 0.0, 7.0]]}, "structure_after_dft": {"cell_A": [[0.0, 6.61, 0.0], [-5.724, -3.305, 0.0], [0.0, 0.0, 35.013]], "symbols": ["Sn", "Se", "Se", "Sn", "Se", "Se", "Sn", "Se", "Se", "S", "S", "S", "S", "Nb", "Nb", "Nb", "Nb", "C", "C", "C", "C", "Nb", "Nb", "Nb", "Nb", "S", "S", "S", "S", "S", "S", "S", "S", "Nb", "Nb", "Nb", "Nb", "C", "C", "C", "C", "Nb", "Nb", "Nb", "Nb", "S", "S", "S", "S"], "positions_A": [[-5.526, 1.107, 26.274], [-5.527, 3.307, 27.86], [-3.624, 2.213, 24.699], [-1.706, 1.102, 26.273], [-1.707, 3.306, 27.85], [0.202, 2.198, 24.695], [-3.618, 4.409, 26.277], [-3.616, 6.614, 27.849], [-1.704, 5.512, 24.693], [-0.002, 3.314, 21.369], [-2.854, 1.648, 21.365], [0.001, -0.0, 21.381], [-2.868, -1.657, 21.372], [-0.956, 4.963, 19.761], [-3.819, 3.302, 19.762], [-0.948, 1.651, 19.762], [-3.817, -0.001, 19.763], [-1.908, 3.305, 18.578], [-4.771, 1.652, 18.578], [-1.909, 0.001, 18.578], [-4.769, -1.653, 18.577], [0.001, 3.306, 17.394], [-2.862, 1.65, 17.394], [0.0, 0.0, 17.393], [-2.865, -1.652, 17.394], [-0.954, 4.957, 15.783], [-3.816, 3.305, 15.783], [-0.954, 1.652, 15.783], [-3.816, 0.0, 15.783], [0.0, 3.305, 12.772], [-2.862, 1.652, 12.772], [0.0, 0.0, 12.772], [-2.862, -1.652, 12.772], [-0.954, 4.957, 11.162], [-3.816, 3.305, 11.162], [-0.954, 1.652, 11.162], [-3.816, 0.0, 11.162], [-1.908, 3.305, 9.977], [-4.77, 1.652, 9.977], [-1.908, 0.0, 9.977], [-4.77, -1.652, 9.977], [0.0, 3.305, 8.794], [-2.862, 1.652, 8.794], [0.0, 0.0, 8.794], [-2.862, -1.652, 8.794], [-0.954, 4.957, 7.183], [-3.816, 3.305, 7.183], [-0.954, 1.652, 7.183], [-3.816, 0.0, 7.183]]}}, {"contact_thickness": "2 layers", "contact_strains": [-0.0316, -0.0316], "area_A2": 113.51, "weight": 0.2, "values": {"electron_barrier_eV": 0.47, "hole_barrier_eV": 0.965, "work_function_of_slab_underside_eV": 5.642, "vacuum_level_change_on_adding_sheet_eV": -0.12, "rigid_work_of_separation_J_per_m2": 0.271, "spacing_between_outer_planes_A": 3.351}, "largest_force_eV_per_A": 0.008, "structure_from_learned_potential": {"cell_A": [[11.449, 0.0, 0.0], [-5.724, 9.915, 0.0], [0.0, 0.0, 35.502]], "symbols": ["Sn", "Se", "Se", "Sn", "Se", "Se", "Sn", "Se", "Se", "Sn", "Se", "Se", "Sn", "Se", "Se", "Sn", "Se", "Se", "Sn", "Se", "Se", "Sn", "Se", "Se", "Sn", "Se", "Se", "S", "S", "S", "S", "S", "S", "S", "S", "S", "S", "S", "S", "S", "Nb", "Nb", "Nb", "Nb", "Nb", "Nb", "Nb", "Nb", "Nb", "Nb", "Nb", "Nb", "Nb", "C", "C", "C", "C", "C", "C", "C", "C", "C", "C", "C", "C", "C", "Nb", "Nb", "Nb", "Nb", "Nb", "Nb", "Nb", "Nb", "Nb", "Nb", "Nb", "Nb", "Nb", "S", "S", "S", "S", "S", "S", "S", "S", "S", "S", "S", "S", "S", "S", "S", "S", "S", "S", "S", "S", "S", "S", "S", "S", "S", "S", "Nb", "Nb", "Nb", "Nb", "Nb", "Nb", "Nb", "Nb", "Nb", "Nb", "Nb", "Nb", "Nb", "C", "C", "C", "C", "C", "C", "C", "C", "C", "C", "C", "C", "C", "Nb", "Nb", "Nb", "Nb", "Nb", "Nb", "Nb", "Nb", "Nb", "Nb", "Nb", "Nb", "Nb", "S", "S", "S", "S", "S", "S", "S", "S", "S", "S", "S", "S", "S"], "positions_A": [[9.581, 0.31, 26.895], [9.578, 2.507, 28.482], [11.492, 1.427, 25.326], [7.668, 3.613, 26.911], [7.669, 5.822, 28.486], [9.561, 4.712, 25.331], [5.761, 6.922, 26.916], [5.755, 9.128, 28.485], [7.667, 8.041, 25.339], [13.397, 0.316, 26.916], [13.391, 2.508, 28.5], [15.313, 1.424, 25.344], [11.486, 3.615, 26.912], [11.479, 5.813, 28.488], [13.398, 4.712, 25.344], [9.578, 6.918, 26.906], [9.582, 9.12, 28.485], [11.501, 8.009, 25.338], [17.215, 0.309, 26.91], [17.221, 2.512, 28.497], [19.117, 1.41, 25.324], [15.304, 3.615, 26.938], [15.299, 5.825, 28.502], [17.195, 4.718, 25.343], [13.399, 6.917, 26.92], [13.397, 9.127, 28.484], [15.308, 8.02, 25.328], [-0.001, -0.009, 21.868], [3.075, 0.756, 21.86], [0.879, 3.05, 21.87], [-1.318, 5.345, 21.856], [-3.521, 7.621, 21.847], [6.158, 1.526, 21.866], [3.961, 3.811, 21.873], [1.758, 6.106, 21.868], [-0.449, 8.392, 21.851], [9.248, 2.29, 21.873], [7.05, 4.575, 21.864], [4.845, 6.86, 21.867], [2.635, 9.152, 21.87], [6.162, 8.132, 20.192], [-2.204, 8.898, 20.184], [1.317, 1.27, 20.198], [-0.879, 3.556, 20.197], [-3.081, 5.842, 20.187], [0.882, 9.663, 20.194], [4.401, 2.034, 20.198], [2.203, 4.322, 20.201], [0.004, 6.61, 20.189], [9.687, 0.507, 20.203], [7.487, 2.793, 20.2], [5.284, 5.081, 20.199], [3.084, 7.372, 20.2], [-3.968, 9.408, 18.969], [4.842, 0.258, 18.97], [2.639, 2.544, 18.975], [0.44, 4.83, 18.973], [-1.762, 7.119, 18.967], [7.925, 1.019, 18.973], [5.723, 3.305, 18.975], [3.521, 5.594, 18.976], [1.321, 7.884, 18.971], [-0.443, 1.78, 18.974], [8.806, 4.066, 18.971], [6.602, 6.354, 18.971], [4.4, 8.645, 18.973], [-0.004, -0.0, 17.753], [3.079, 0.764, 17.752], [0.879, 3.05, 17.754], [-1.321, 5.336, 17.751], [-3.526, 7.626, 17.75], [6.163, 1.526, 17.753], [3.961, 3.813, 17.754], [1.762, 6.101, 17.753], [-0.44, 8.39, 17.75], [9.246, 2.287, 17.754], [7.043, 4.573, 17.752], [4.841, 6.862, 17.753], [2.642, 9.153, 17.754], [6.165, 8.135, 16.085], [-2.202, 8.898, 16.085], [1.321, 1.271, 16.085], [-0.881, 3.559, 16.085], [-3.082, 5.847, 16.085], [0.881, 9.66, 16.085], [4.403, 2.034, 16.085], [2.202, 4.322, 16.085], [0.0, 6.61, 16.085], [9.687, 0.508, 16.085], [7.486, 2.796, 16.085], [5.284, 5.084, 16.085], [3.082, 7.372, 16.085], [0.0, 0.0, 12.783], [3.082, 0.763, 12.783], [0.881, 3.051, 12.783], [-1.321, 5.339, 12.783], [-3.523, 7.627, 12.783], [6.165, 1.525, 12.783], [3.963, 3.813, 12.783], [1.761, 6.101, 12.783], [-0.44, 8.389, 12.783], [9.247, 2.288, 12.783], [7.045, 4.576, 12.783], [4.844, 6.864, 12.783], [2.642, 9.152, 12.783], [6.165, 8.135, 11.115], [-2.202, 8.898, 11.115], [1.321, 1.271, 11.115], [-0.881, 3.559, 11.115], [-3.082, 5.847, 11.115], [0.881, 9.66, 11.115], [4.403, 2.034, 11.115], [2.202, 4.322, 11.115], [0.0, 6.61, 11.115], [9.687, 0.508, 11.115], [7.486, 2.796, 11.115], [5.284, 5.084, 11.115], [3.082, 7.372, 11.115], [-3.963, 9.406, 9.891], [4.844, 0.254, 9.891], [2.642, 2.542, 9.891], [0.44, 4.83, 9.891], [-1.761, 7.118, 9.891], [7.926, 1.017, 9.891], [5.724, 3.305, 9.891], [3.523, 5.593, 9.891], [1.321, 7.881, 9.891], [-0.44, 1.78, 9.891], [8.807, 4.068, 9.891], [6.605, 6.356, 9.891], [4.403, 8.644, 9.891], [0.0, 0.0, 8.67], [3.082, 0.763, 8.67], [0.881, 3.051, 8.67], [-1.321, 5.339, 8.67], [-3.523, 7.627, 8.67], [6.165, 1.525, 8.67], [3.963, 3.813, 8.67], [1.761, 6.101, 8.67], [-0.44, 8.389, 8.67], [9.247, 2.288, 8.67], [7.045, 4.576, 8.67], [4.844, 6.864, 8.67], [2.642, 9.152, 8.67], [6.165, 8.135, 7.0], [-2.202, 8.898, 7.0], [1.321, 1.271, 7.0], [-0.881, 3.559, 7.0], [-3.082, 5.847, 7.0], [0.881, 9.66, 7.0], [4.403, 2.034, 7.0], [2.202, 4.322, 7.0], [0.0, 6.61, 7.0], [9.687, 0.508, 7.0], [7.486, 2.796, 7.0], [5.284, 5.084, 7.0], [3.082, 7.372, 7.0]]}, "structure_after_dft": {"cell_A": [[11.449, 0.0, 0.0], [-5.724, 9.915, 0.0], [0.0, 0.0, 35.502]], "symbols": ["Sn", "Se", "Se", "Sn", "Se", "Se", "Sn", "Se", "Se", "Sn", "Se", "Se", "Sn", "Se", "Se", "Sn", "Se", "Se", "Sn", "Se", "Se", "Sn", "Se", "Se", "Sn", "Se", "Se", "S", "S", "S", "S", "S", "S", "S", "S", "S", "S", "S", "S", "S", "Nb", "Nb", "Nb", "Nb", "Nb", "Nb", "Nb", "Nb", "Nb", "Nb", "Nb", "Nb", "Nb", "C", "C", "C", "C", "C", "C", "C", "C", "C", "C", "C", "C", "C", "Nb", "Nb", "Nb", "Nb", "Nb", "Nb", "Nb", "Nb", "Nb", "Nb", "Nb", "Nb", "Nb", "S", "S", "S", "S", "S", "S", "S", "S", "S", "S", "S", "S", "S", "S", "S", "S", "S", "S", "S", "S", "S", "S", "S", "S", "S", "S", "Nb", "Nb", "Nb", "Nb", "Nb", "Nb", "Nb", "Nb", "Nb", "Nb", "Nb", "Nb", "Nb", "C", "C", "C", "C", "C", "C", "C", "C", "C", "C", "C", "C", "C", "Nb", "Nb", "Nb", "Nb", "Nb", "Nb", "Nb", "Nb", "Nb", "Nb", "Nb", "Nb", "Nb", "S", "S", "S", "S", "S", "S", "S", "S", "S", "S", "S", "S", "S"], "positions_A": [[9.58, 0.313, 26.691], [9.579, 2.511, 28.276], [11.492, 1.422, 25.114], [7.667, 3.616, 26.699], [7.665, 5.821, 28.282], [9.562, 4.714, 25.127], [5.759, 6.926, 26.704], [5.757, 9.131, 28.279], [7.671, 8.038, 25.137], [13.398, 0.318, 26.706], [13.398, 2.514, 28.282], [15.319, 1.418, 25.126], [11.486, 3.614, 26.699], [11.487, 5.81, 28.282], [13.395, 4.71, 25.12], [9.578, 6.92, 26.713], [9.585, 9.128, 28.282], [11.494, 8.007, 25.134], [17.218, 0.311, 26.703], [17.218, 2.519, 28.281], [19.121, 1.408, 25.112], [15.305, 3.618, 26.703], [15.3, 5.821, 28.283], [17.202, 4.725, 25.121], [13.398, 6.917, 26.704], [13.399, 9.126, 28.278], [15.306, 8.023, 25.116], [0.001, -0.008, 21.776], [3.075, 0.755, 21.766], [0.881, 3.052, 21.78], [-1.315, 5.348, 21.761], [-3.518, 7.621, 21.752], [6.158, 1.525, 21.777], [3.962, 3.812, 21.783], [1.759, 6.11, 21.776], [-0.448, 8.394, 21.755], [9.25, 2.291, 21.782], [7.054, 4.576, 21.773], [4.849, 6.86, 21.777], [2.637, 9.154, 21.78], [6.164, 8.133, 20.1], [-2.204, 8.898, 20.09], [1.318, 1.271, 20.105], [-0.88, 3.56, 20.106], [-3.08, 5.845, 20.094], [0.88, 9.662, 20.102], [4.401, 2.034, 20.106], [2.202, 4.323, 20.109], [0.002, 6.613, 20.096], [9.687, 0.508, 20.111], [7.486, 2.795, 20.108], [5.285, 5.082, 20.108], [3.084, 7.374, 20.108], [-3.967, 9.407, 18.885], [4.844, 0.257, 18.886], [2.64, 2.543, 18.892], [0.442, 4.83, 18.889], [-1.76, 7.118, 18.881], [7.927, 1.018, 18.89], [5.724, 3.304, 18.892], [3.523, 5.593, 18.893], [1.324, 7.884, 18.888], [-0.442, 1.779, 18.891], [8.808, 4.064, 18.888], [6.604, 6.353, 18.887], [4.402, 8.645, 18.89], [-0.002, 0.0, 17.674], [3.081, 0.765, 17.672], [0.881, 3.051, 17.675], [-1.32, 5.337, 17.671], [-3.524, 7.626, 17.67], [6.164, 1.526, 17.675], [3.962, 3.814, 17.676], [1.764, 6.101, 17.674], [-0.439, 8.391, 17.67], [9.247, 2.287, 17.676], [7.044, 4.574, 17.674], [4.843, 6.863, 17.675], [2.643, 9.152, 17.675], [6.165, 8.135, 16.005], [-2.202, 8.898, 16.005], [1.321, 1.271, 16.005], [-0.881, 3.559, 16.005], [-3.082, 5.847, 16.005], [0.881, 9.66, 16.005], [4.403, 2.034, 16.005], [2.202, 4.322, 16.005], [0.0, 6.61, 16.005], [9.687, 0.508, 16.005], [7.486, 2.796, 16.005], [5.284, 5.084, 16.005], [3.082, 7.372, 16.005], [0.0, 0.0, 12.952], [3.082, 0.763, 12.952], [0.881, 3.051, 12.952], [-1.321, 5.339, 12.952], [-3.523, 7.627, 12.952], [6.165, 1.525, 12.952], [3.963, 3.813, 12.952], [1.761, 6.101, 12.952], [-0.44, 8.389, 12.952], [9.247, 2.288, 12.952], [7.045, 4.576, 12.952], [4.844, 6.864, 12.952], [2.642, 9.152, 12.952], [6.165, 8.135, 11.283], [-2.202, 8.898, 11.283], [1.321, 1.271, 11.283], [-0.881, 3.559, 11.283], [-3.082, 5.847, 11.283], [0.881, 9.66, 11.283], [4.403, 2.034, 11.283], [2.202, 4.322, 11.283], [0.0, 6.61, 11.283], [9.687, 0.508, 11.283], [7.486, 2.796, 11.283], [5.284, 5.084, 11.283], [3.082, 7.372, 11.283], [-3.963, 9.406, 10.068], [4.844, 0.254, 10.068], [2.642, 2.542, 10.068], [0.44, 4.83, 10.068], [-1.761, 7.118, 10.068], [7.926, 1.017, 10.068], [5.724, 3.305, 10.068], [3.523, 5.593, 10.068], [1.321, 7.881, 10.068], [-0.44, 1.78, 10.068], [8.807, 4.068, 10.068], [6.605, 6.356, 10.068], [4.403, 8.644, 10.068], [0.0, 0.0, 8.854], [3.082, 0.763, 8.854], [0.881, 3.051, 8.854], [-1.321, 5.339, 8.854], [-3.523, 7.627, 8.854], [6.165, 1.525, 8.854], [3.963, 3.813, 8.854], [1.761, 6.101, 8.854], [-0.44, 8.389, 8.854], [9.247, 2.288, 8.854], [7.045, 4.576, 8.854], [4.844, 6.864, 8.854], [2.642, 9.152, 8.854], [6.165, 8.135, 7.184], [-2.202, 8.898, 7.184], [1.321, 1.271, 7.184], [-0.881, 3.559, 7.184], [-3.082, 5.847, 7.184], [0.881, 9.66, 7.184], [4.403, 2.034, 7.184], [2.202, 4.322, 7.184], [0.0, 6.61, 7.184], [9.687, 0.508, 7.184], [7.486, 2.796, 7.184], [5.284, 5.084, 7.184], [3.082, 7.372, 7.184]]}}], "run_times": ["starting structure from the learned potential PET-MAD, 2 runs (49 to 157 atoms): 36 to 64 s each on 16 vCPUs (AMD EPYC).", "r²SCAN+rVV10 relaxation in our DFT code (49 atoms): 187 s on 16 vCPUs (AMD EPYC).", "r²SCAN+rVV10 single point in our DFT code (49 atoms): 265 s on 16 vCPUs (Intel Xeon).", "r²SCAN+rVV10 single points on the whole and its two parts in our DFT code (49 atoms): 61 s on 16 vCPUs (AMD EPYC).", "r²SCAN+rVV10 relaxation in our DFT code (157 atoms): 604 s on 60 vCPUs (AMD EPYC).", "r²SCAN+rVV10 single point in our DFT code (157 atoms): 428 s on 60 vCPUs (Intel Xeon).", "r²SCAN+rVV10 single points on the whole and its two parts in our DFT code (157 atoms): 178 s on 60 vCPUs (AMD EPYC)."]}